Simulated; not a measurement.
{"material": "Fd-3m PrPt₂(111) on P-6m2 WN(0001)", "family": "joints between two conductors", "design": {"substrate": "WN", "film": "PrPt2", "fit": 1}, "method": "One abrupt interface between two stoichiometric slabs in vacuum, at 0 K, with the film strained to the substrate. Indices are on the axes of each space group's standard setting. Each crystal was relaxed beforehand in r²SCAN+rVV10 in VASP. The learned potential PET-MAD ranked its faces and endings, and with D3 chose the arrangement, and but for magnetic metals and some other magnets set the film's thinning and inner displacements and each slab's far face, which DFT holds as they are. r²SCAN+rVV10 in our DFT code (PAW, 480 eV, dipole correction) relaxed up to 6 Å on each side of the interface, and the same atoms of each slab alone, for up to three pairs of endings. The values are those of the pair with the highest work of separation less the cost of its two cuts, which is the potential's less what the bare slabs gain in DFT.", "check_against_measurements": {"summary": "The works were compared with published values for 30 pairs. The 6 pairs of solid elements, whose values rest on estimated surface energies, were 0.27 J/m² off (root mean square), but the 24 of a metal on a carbide, nitride or boride, mostly measured as liquid drops and then raised by 28% (the median by which the solid metals' calculated surface energies exceed their liquids' measured surface tensions), were 1.3 J/m² too high on average, and their differences hardly beat predicting none (1.15 against 1.26 J/m²). The work functions of 41 faces, nearly all of elements, were 0.31 eV off, and 0.11 eV too low on average. Works between other compounds, and the distance, are unchecked. About a fifth of the library was added after this comparison: most of its magnets, ordered alloys and semimetals, every crystal of over 24 atoms, and those with Pr, Nd or a noble gas.", "properties": {"work of separation": {"bar": "missed, with an error in a change of 1.18 J/m², against a bar of 0.45 and 1.44 for predicting no change", "least_change_taken_as_resolved": "1.45 J/m²"}, "contact potential": {"bar": "missed, with an error in a change of 0.41 eV, against a bar of 0.30 and 0.82 for predicting no change", "least_change_taken_as_resolved": "0.45 eV"}}}, "warnings": ["The 4f electrons of Pr are held in the core, as for a trivalent atom, by pslibrary's PAW files with an added f projector that was set by agreement with VASP.", "Nothing tests how far the two crystals would react in time, or whether this interface could be grown. Other faces, endings or oxygen contents can give very different values."], "substrate": {"formula": "WN", "space_group": "P-6m2", "lattice_lengths_A": [2.845, 2.845, 2.888], "face": "(0001)", "cells_in_the_ending": 1, "outer_planes_before_relaxing": "N, W at 1.4 Å, N at 2.9 Å", "on_the_relaxed_bare_face": "each element's outermost atom lies at a depth of 0.0 Å for N and 1.1 Å for W", "bare_work_function_eV": 7.13}, "film": {"formula": "PrPt2", "space_group": "Fd-3m", "lattice_lengths_A": [7.769, 7.769, 7.769], "face": "(111)", "cells_in_the_ending": 1, "outer_planes_before_relaxing": "Pr, Pt at 0.6 Å, Pr at 1.1 Å, Pt₃ at 2.8 Å", "on_the_relaxed_bare_face": "each element's outermost atom lies at a depth of 0.0 Å for Pr and 0.4 Å for Pt", "note": "The lattice lengths are the unstrained crystal's, and the bare levels the strained film's.", "bare_work_function_eV": 3.54}, "fit": "1 cell of PrPt₂(111) on 4 of WN(0001), with [01-1] along [11-20], in 28.0 Å² and 50 atoms; the film is strained by +3.6% and +3.6% in the plane and −2.9% along its normal", "values": {"work_of_separation_J_per_m2": 4.5, "shortest_distance_across_A": 2.08, "contact_potential_eV": -3.59}, "standard_errors": {}, "definitions": {"work_of_separation_J_per_m2": "The energy to part the interface into two relaxed slabs, with the film still strained.", "shortest_distance_across_A": "The shortest distance between an atom of the substrate and one of the film.", "contact_potential_eV": "The film's work function less the substrate's, on the bare faces that join."}, "search": ["the learned potential PET-MAD, with D3's dispersion, relaxed 96 placings of 6 pairs of endings, and has a work of separation of 4.70 J/m² for this one", "WN ends, before relaxing and in one cell of its face, in N, W at 1.4 Å, N at 2.9 Å", "PrPt₂ ends, before relaxing and in one cell of its face, in Pr, Pt at 0.6 Å, Pr at 1.1 Å, Pt₃ at 2.8 Å", "the potential has no spin, and was given La in place of Pr"], "other_endings": ["in the same DFT with WN ending in W, N at 1.4 Å, W at 2.9 Å, which ranks 0.60 J/m² behind: contact potential −1.72 eV and work of separation 3.88 J/m², with a bare work function of 5.26 eV for WN and Pr–W nearest across (its joined cell's furthest atom, of Pr, moved 0.32 Å)", "in the same DFT with PrPt₂ ending in Pt, Pr at 0.6 Å, Pt₃ at 2.2 Å, which ranks 0.65 J/m² behind: contact potential −3.27 eV and work of separation 3.86 J/m², with a bare work function of 3.87 eV for PrPt₂ and Pt–N nearest across (its joined cell's furthest atom, of Pr, moved 0.47 Å)"], "bonding": "shortest distance across 2.08 Å (Pt–N, the film's atom first); contacts within 1.17 times their covalent radii and 0.7 Å of both atoms' shortest: Pt–N 3.6 per nm² at 2.08 Å, Pr–N 21.4 per nm² at 2.44–2.62 Å", "structure": {"cell_A": [[5.69, 0.0, 0.0], [-2.845, 4.927, 0.0], [0.0, 0.0, 35.84]], "symbols": "W N W N W N W N W N W N W N W N W N W N W N W N W N W N W N W N Pt Pt Pt Pr Pt Pr Pt Pt Pt Pr Pt Pr Pt Pt Pt Pr Pt Pr", "substrate_atoms": 32, "positions_from_the_learned_potential_A": [[0.01, 0.01, 6.61], [0.01, 1.65, 8.04], [0.01, 0.0, 9.42], [0.0, 1.64, 10.86], [-2.84, 4.93, 12.3], [0.0, 1.64, 13.72], [-2.84, 4.92, 15.17], [0.03, 1.66, 16.41], [-1.42, 2.47, 6.61], [-1.41, 4.11, 8.04], [-1.41, 2.47, 9.42], [-1.42, 4.11, 10.86], [-1.42, 2.47, 12.3], [-1.42, 4.1, 13.75], [-1.42, 2.47, 15.17], [-1.42, 4.1, 16.42], [2.85, 0.01, 6.61], [2.85, 1.65, 8.04], [2.85, 0.0, 9.42], [2.85, 1.64, 10.86], [-0.01, 4.92, 12.3], [2.84, 1.64, 13.72], [-0.01, 4.92, 15.17], [2.81, 1.66, 16.41], [1.43, 2.47, 6.61], [1.43, 4.11, 8.04], [1.43, 2.47, 9.42], [1.43, 4.11, 10.86], [1.42, 2.46, 12.29], [1.42, 4.1, 13.72], [1.42, 2.46, 15.14], [1.42, 4.07, 16.41], [1.42, 0.77, 29.22], [-0.04, 3.3, 29.22], [2.88, 3.3, 29.23], [4.26, 0.82, 28.37], [1.43, 2.46, 27.13], [-1.42, 4.1, 26.67], [1.43, 4.11, 24.99], [2.85, 1.64, 24.99], [0.01, 1.64, 24.98], [-1.42, 4.1, 23.32], [4.27, 0.82, 22.83], [1.43, 2.46, 22.17], [-1.42, 2.49, 20.67], [-2.82, 4.91, 20.67], [-0.01, 4.91, 20.67], [1.41, 2.47, 18.47], [-1.42, 4.1, 18.47], [4.26, 0.82, 18.16]], "relaxed_positions_A": [[0.01, 0.01, 6.61], [0.01, 1.65, 8.04], [0.01, 0.0, 9.42], [0.0, 1.64, 10.86], [-2.82, 4.92, 12.29], [0.01, 1.64, 13.72], [-2.82, 4.92, 15.17], [0.03, 1.65, 16.4], [-1.42, 2.47, 6.61], [-1.41, 4.11, 8.04], [-1.41, 2.47, 9.42], [-1.42, 4.11, 10.86], [-1.41, 2.49, 12.29], [-1.41, 4.1, 13.77], [-1.41, 2.47, 15.17], [-1.41, 4.1, 16.43], [2.85, 0.01, 6.61], [2.85, 1.65, 8.04], [2.85, 0.0, 9.42], [2.85, 1.64, 10.86], [-0.01, 4.91, 12.29], [2.86, 1.64, 13.72], [0.0, 4.92, 15.17], [2.83, 1.65, 16.4], [1.43, 2.47, 6.61], [1.43, 4.11, 8.04], [1.43, 2.47, 9.42], [1.43, 4.11, 10.86], [1.43, 2.46, 12.29], [1.43, 4.11, 13.72], [1.43, 2.46, 15.14], [1.43, 4.08, 16.4], [1.43, 0.77, 29.21], [-0.03, 3.3, 29.21], [2.89, 3.3, 29.22], [4.27, 0.81, 28.36], [1.44, 2.45, 27.12], [-1.41, 4.09, 26.66], [1.44, 4.1, 24.98], [2.86, 1.63, 24.98], [0.02, 1.63, 24.97], [-1.41, 4.1, 23.31], [4.28, 0.81, 22.84], [1.43, 2.46, 22.17], [-1.42, 2.48, 20.7], [-2.82, 4.91, 20.69], [-0.01, 4.92, 20.69], [1.43, 2.46, 18.46], [-1.41, 4.1, 18.5], [4.27, 0.82, 18.18]], "largest_force_eV_per_A": 0.042}, "run_times": ["structure search with the learned potential PET-MAD and D3 (50 atoms): 146 s on 16 vCPUs (AMD EPYC).", "r²SCAN+rVV10 relaxation of a slab in our DFT code, 6 runs (18 to 50 atoms): 49 to 152 s each on 16 vCPUs (Intel Xeon).", "r²SCAN+rVV10 single point of a slab in our DFT code, 6 runs (18 to 50 atoms): 39 to 196 s each on 16 vCPUs (Intel Xeon).", "r²SCAN+rVV10 relaxation of a slab in our DFT code (18 atoms): 223 s on 16 vCPUs (Intel Xeon).", "r²SCAN+rVV10 single point of a slab in our DFT code (18 atoms): 124 s on 16 vCPUs (Intel Xeon)."]}